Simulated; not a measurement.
{"formula": "BaAgAs", "space_group": "P-6m2", "property": "spin–orbit splittings at the band edges", "method": {"name": "r²SCAN with spin–orbit coupling", "program": "dft", "known_error": "In our tests on 11 semiconductors with no atom heavier than tellurium, r²SCAN's split-off energies were typically 5% under the measured ones (in Carrier and Wei, arXiv:cond-mat/0403409), while its gaps are usually too narrow, and its spin splittings have had only one test against measurement (Sakano et al., arXiv:1205.3005)."}, "notes": ["The bands, and so the gap, were made self-consistent with spin–orbit coupling, with no atom moved."], "caution": "The crystal's structure or ground state is in some doubt; see the notes after the results.", "structure": {"cell": {"a": 4.594, "c": 13.46}, "sites": [["Ba", "1a", 0, 0, 0], ["Ba", "2g", 0, 0, 0.3342], ["Ag", "1d", "1/3", "2/3", 0.5], ["Ag", "2i", "2/3", "1/3", 0.1669], ["As", "1f", "2/3", "1/3", 0.5], ["As", "2h", "1/3", "2/3", 0.1696]], "relaxed_in": "r²SCAN+rVV10", "starting_structure": "a calculated one from the Alexandria database"}, "values": {"r²SCAN_gap_without_the_coupling_eV": 0.22, "r²SCAN_gap_with_the_coupling_eV": 0.18, "valence_top_at": "A", "conduction_bottom_at": "Γ", "valence_spin_splitting_meV": 0, "valence_spin_splitting_coefficient_α_eV_Å": "under 0.05", "conduction_spin_splitting_meV": 0, "conduction_spin_splitting_coefficient_α_eV_Å": "under 0.05"}, "ground_state": {"method": "r²SCAN+rVV10", "program": "dft", "energy_above_hull_meV_per_atom": 9, "magnetic_order": "none"}, "notes_on_the_results": {"notes": ["Without the coupling, neither edge is a threefold level that lies clear of the other bands, so no split-off energy is given.", "Spins at the valence edge: the band's two branches lie within 1 meV of each other. Near A they have no splitting that is linear in k, or one with a coefficient under 0.05 eV Å. The fit gives about 0.031, which is too small to be resolved here.", "Spins at the conduction edge: the band's two branches lie within 1 meV of each other. Near Γ they have no splitting that is linear in k, or one with a coefficient under 0.05 eV Å.", "The remaining notes are on the crystal's structure and ground state.", "The crystal lies 9 meV per atom above another structure of this formula, a measured one (COD 7209304) in space group P6_3/mmc.", "In r²SCAN+rVV10, a gap as narrow as this crystal's is often half the real one, or less."]}, "run_times": {"this_property": ["r²SCAN single point, 2 runs (9 atoms): 7 s (50 k-points) and 13 s (192 k-points) on 4 vCPUs (AMD EPYC).", "r²SCAN single point with band energies, 4 runs (9 atoms, 147 k-points): from 9 s (bands at 6 k-points) to 26 s (bands at 58 k-points) on 4 vCPUs (AMD EPYC), summing to 56 s.", "r²SCAN+SOC single point with band energies (9 atoms, 72 k-points, with a search for the band edges over many further k-points): 30 s on 16 vCPUs (AMD EPYC).", "Together these used 13 vCPU-minutes."]}}